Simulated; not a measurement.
{"formula": "Sr4In2N", "space_group": "I4_1/amd", "property": "a calculation that gave no result", "of": {"calculation": "harmonic phonons", "settings": {"functional": "r2SCAN", "listed": true, "wide": true}}, "method": {"name": "harmonic phonons, for the crystal as relaxed in r²SCAN", "program": "dft"}, "caution": "Some of these results are doubtful; see the notes after them.", "structure": {"origin_choice": 2, "cell": {"a": 5.237, "c": 30.694}, "sites": [["Sr", "8e", 0, 0.25, 0.1253], ["Sr", "8e", 0, 0.25, 0.793], ["In", "8e", 0, 0.25, 0.2835], ["N", "4a", 0, 0.75, 0.125]], "relaxed_in": "r²SCAN", "starting_structure": "a calculated one from the Materials Project"}, "ground_state": {"method": "r²SCAN", "program": "dft", "energy_above_hull_meV_per_atom": 0, "magnetic_order": "none"}, "notes_on_the_results": {"notes": ["Those differ slightly, which adds to the error of any difference between the runs, and can by itself fail a check.", "It was stopped before it finished."]}, "run_times": {"this_calculation": ["r²SCAN single point, 33 runs (spin-polarised): from 41 s (14 atoms, 256 k-points) to 12 min (28 atoms, 128 k-points) on 16 vCPUs, summing to 4.1 h.", "r²SCAN single point, 12 runs (56 atoms, 64 k-points, spin-polarised): 9.7 to 54 min each on 32 vCPUs (AMD EPYC), summing to 4.9 h.", "r²SCAN single point, 16 runs (56 atoms, 64 k-points, spin-polarised): 50 min to 2.2 h each on 16 vCPUs (AMD EPYC), summing to 26 h.", "r²SCAN single point, 7 runs (56 atoms, 64 k-points, spin-polarised): 28 to 52 min each on 32 vCPUs (AMD EPYC), summing to 4.0 h.", "Together these used 763 vCPU-hours."]}}